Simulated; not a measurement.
{"formula": "Rb3ZnB5O10", "space_group": "P2_1/c", "property": "refractive index and optical absorption", "method": {"name": "r²SCAN by independent particles, moved to HSE06's gap, without excitons, local fields, phonons or spin–orbit coupling", "program": "dft", "known_error": "In our tests on 54 crystals with direct gaps over 1.2 eV, it missed the refractive index measured below the gap by 3% on average, while Abbe numbers were about a quarter too high, and absorption near the edge was often only half the measured."}, "notes": ["The onsets share the error of HSE06's gap. In our tests on 19 crystals other than halides to which it gave over 6 eV, HSE06 missed the measured gap, mostly an edge of absorption, by 0.65 eV on average, and was usually too narrow.", "The remaining notes are on the crystal's structure and ground state.", "The gap in r²SCAN is typically 20 to 30% too narrow, by our tests."], "values": {"refractive_index_at_long_wavelengths": 1.54, "electronic_permittivity": 2.38, "refractive_index_at_589_nm": 1.55, "refractive_index_at_589_nm_by_polarisation": {"at 20° from c": 1.54, "along b": 1.56, "at 53° from a": 1.57}, "birefringence_at_long_wavelengths": 0.032, "birefringence_at_589_nm": 0.034, "abbe_number": 71, "onset_of_direct_absorption_at_1_per_μm_eV": 6.35, "onset_above_band_gap_eV": 0.31, "onset_of_direct_absorption_at_10_per_μm_eV": 7.86, "direct_absorption_at_589_nm_per_μm": 0, "efficiency_of_an_ideal_solar_cell_0.5_μm_thick_by_direct_absorption_percent": 0.0}, "structure": {"cell": {"a": 10.431, "b": 9.367, "c": 13.506, "beta": 122.85}, "sites": [["Rb", "4e", 0.0135, 0.1246, 0.3422], ["Rb", "4e", 0.3091, 0.5697, 0.8025], ["Rb", "4e", 0.4455, 0.1679, 0.8908], ["Zn", "4e", 0.3297, 0.1928, 0.0725], ["B", "4e", 0.0855, 0.1867, 0.1095], ["B", "4e", 0.1364, 0.5373, 0.4383], ["B", "4e", 0.1788, 0.7187, 0.0281], ["B", "4e", 0.3264, 0.0047, 0.5515], ["B", "4e", 0.3743, 0.6178, 0.2281], ["O", "4e", 0.0216, 0.0679, 0.1323], ["O", "4e", 0.0123, 0.7108, 0.9667], ["O", "4e", 0.1871, 0.0894, 0.9269], ["O", "4e", 0.2383, 0.1945, 0.1649], ["O", "4e", 0.2309, 0.6426, 0.5132], ["O", "4e", 0.2313, 0.6042, 0.9827], ["O", "4e", 0.2456, 0.6973, 0.1556], ["O", "4e", 0.3414, 0.1234, 0.5032], ["O", "4e", 0.4132, 0.5126, 0.1747], ["O", "4e", 0.4572, 0.6349, 0.3453]], "relaxed_in": "r²SCAN", "starting_structure": "a calculated one from the Materials Project"}, "ground_state": {"method": "r²SCAN", "program": "dft", "energy_above_hull_meV_per_atom": 0, "magnetic_order": "none"}, "notes_on_the_results": {"notes": ["Every transition is moved up by 1.19 eV, which makes the least direct gap 6.08 eV, as in HSE06. The band gap in HSE06 is 6.04 eV, and without phonons nothing is absorbed between the two.", "The transition across r²SCAN's least direct gap, at Γ, is weak: its Kane energy 2|p|²/m is 0.31 eV, as a mean over polarisations. That is summed over the 2 transitions within about 0.03 eV of the lowest. The first transition at that point whose mean Kane energy is 1 eV or more lies 1.79 eV higher.", "Some polarisation reaches 1 per μm at 6.27 eV, and at 6.39 eV all of them do, a spread of 0.12 eV. The first polarisation lies along a and the last at 16° from c, 73° apart.", "Up to 13 eV, the mean ε₂, smoothed by 0.1 eV, has a peak of 1.9 at 10.0 eV."]}, "run_times": {"this_property": ["HSE06 single point with band energies (76 atoms, 6 k-points, bands at 7 k-points): 58 s on 32 vCPUs (AMD EPYC).", "r²SCAN single point with independent-particle optics (76 atoms, 18 k-points, 460 bands, k·p interpolation between the k-points): 88 s on 16 vCPUs (AMD EPYC).", "r²SCAN single point with independent-particle optics (76 atoms, 18 k-points, 1 k-point for the optics, 145 empty bands): 57 s on 16 vCPUs (AMD EPYC).", "Together these used 70 vCPU-minutes."]}}